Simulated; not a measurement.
{"formula": "CuGaSe2", "space_group": "I-42d", "property": "piezoelectric response", "method": {"name": "r²SCAN, from the Berry phases and stresses of strained cells, the Born charges and the vibrations at Γ, at 0 K", "program": "dft", "known_error": "In our tests of r²SCAN on three crystals like wurtzite, d₃₃ was 2 to 20% from the measured one, and a soft crystal's coefficients, or those whose electrons' and atoms' parts largely cancel, can be much further off."}, "notes": ["The coefficients are the independent ones of one domain, in Voigt's notation, with x along a and y in the plane of a and b. e is for a held strain, and d for a free crystal.", "The remaining notes are on the crystal's structure and ground state.", "r²SCAN puts Cu's and Ag's filled d levels too high, so such a compound's gap is typically 0.6 to 1.1 eV too narrow, and can close."], "caution": "Some of these results are doubtful; see the notes after them.", "values": {"largest_longitudinal_e_C_per_m2": null, "largest_longitudinal_d_pC_per_N": null, "largest_shear_d_pC_per_N": null, "size_of_hydrostatic_d_pC_per_N": null, "largest_longitudinal_g_mV_m_per_N": null, "largest_thickness_coupling_k2_percent": null, "largest_shear_thickness_coupling_k2_percent": null, "largest_clamped_film_e31f_C_per_m2": null, "largest_harvesting_figure_GPa": null, "e_C_per_m2": null, "d_pC_per_N": null}, "structure": {"cell": {"a": 5.608, "c": 11.097}, "sites": [["Cu", "4a", 0, 0, 0], ["Ga", "4b", 0, 0, 0.5], ["Se", "8d", 0.2464, 0.25, 0.125]], "relaxed_in": "r²SCAN", "starting_structure": "a measured one from the Crystallography Open Database"}, "ground_state": {"method": "r²SCAN", "program": "dft", "energy_above_hull_meV_per_atom": 0, "magnetic_order": "none"}, "notes_on_the_results": {"notes": ["The numbers that follow are only as calculated, and are too unsure to count as results. The response to a field didn't converge with the k-points. The DFT code puts the error of ε∞ at 0.76.", "Piezoelectric stress coefficients, with x along a and y in the plane of a and b: e₁₄ = −0.02 and e₃₆ = −0.04 C/m². Strain coefficients, for a free crystal, as calculated but too unsure to count: d₁₄ = −0.4 and d₃₆ = −0.9 pC/N.", "Elastic constants, with the atoms free and no field: C₁₁ = 96.7, C₁₂ = 56.1, C₁₃ = 56.9, C₃₃ = 96.9, C₄₄ = 44.1 and C₆₆ = 44.5 GPa.", "The longitudinal e is largest in size along (x, y, z) = (0.58, 0.58, 0.58), at −0.03 C/m². Of that, −0.78 comes from the electrons with the atoms held, and +0.75 from the atoms' shifts.", "A plate's most nearly longitudinal thickness vibration has a coupling k² of under 0.1%, however the plate is cut. A shear thickness vibration's k² is under 0.1% in any cut.", "In a film that its substrate holds in the plane, the transverse coefficient e₃₁,f, which is the charge on its faces for a stretch in the plane, is up to 0.04 C/m² in size, with the film's normal along c. The harvesting figure e₃₁,f²/ε is under 0.1 GPa.", "In size, the largest longitudinal d is 0.3 pC/N, along (x, y, z) = (0.58, 0.58, 0.58). The largest voltage coefficient g of a plate with electrodes on its faces, which is d over the free crystal's permittivity, both along its normal, is 3.2 mV m/N, along (x, y, z) = (0.58, 0.58, 0.57). The largest shear coefficient of any cut is 0.9 pC/N in size, with the field along c, and the shear in the plane normal to the field. The crystal isn't polar, so an equal pressure on all sides gives no polarisation.", "No total e here reaches 0.1 C/m², and two programs' values can differ by 0.02 C/m², so e and the figures that follow from it are rough."]}, "run_times": {"this_property": ["r²SCAN DFPT Γ-point phonons, permittivity and Born charges with their ground state (8 atoms, 245 k-points, 672-point k-mesh for the field's response in a reduced basis): 9.4 min on 16 vCPUs (AMD EPYC).", "r²SCAN DFPT permittivity and Born charges with their ground state (8 atoms, 864 k-points, 1,728-point k-mesh for the field's response in a reduced basis): 8.6 min on 16 vCPUs (AMD EPYC).", "r²SCAN single point with Berry-phase polarisation, 3 runs (8 atoms, 8×8×8 k-mesh): 67 to 71 s each on 4 vCPUs (AMD EPYC), summing to 3.5 min.", "r²SCAN single point with Berry-phase polarisation, 2 runs (8 atoms, 8×8×8 k-mesh): 35 to 36 s each on 16 vCPUs (AMD EPYC).", "Together these used 5.4 vCPU-hours."]}}